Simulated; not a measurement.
{"formula": "La2RhZn4Ga3", "space_group": "P-4m2", "property": "plasma frequency and Fermi velocity", "method": {"name": "r²SCAN", "program": "The DFT code and BoltzTraP2 26.3.1", "known_error": "In our tests on 28 metals, its plasma frequencies missed the measured ones by 13% in the median and were mostly too high, most of all in the magnets Fe and FeSn, at 1.7 and 2.6 times the measured."}, "notes": ["BoltzTraP2 interpolated the bands from 660 irreducible k-points. The sums over the Fermi surface are at 300 K, without spin–orbit coupling. The plasma frequency is Drude's, unscreened. All electrons are taken to have one mean free path λ, which isn't calculated. Correlations that make electrons heavier are left out."], "structure": {"cell": {"a": 4.328, "c": 10.267}, "sites": [["La", "2g", 0, 0.5, 0.2433], ["Rh", "1a", 0, 0, 0], ["Zn", "1c", 0.5, 0.5, 0.5], ["Zn", "1d", 0, 0, 0.5], ["Zn", "2g", 0, 0.5, 0.8747], ["Ga", "1b", 0.5, 0.5, 0], ["Ga", "2g", 0, 0.5, 0.6334]], "relaxed_in": "r²SCAN", "starting_structure": "a calculated one from the Alexandria database"}, "values": {"plasma_frequency_eV": 4.01, "rms_fermi_velocity_1e5_m_per_s": 5.28, "resistivity_times_mean_free_path_1e-16_ohm_m2": 17.5, "lowest_plasma_frequency_eV": 3.44, "highest_plasma_frequency_eV": 4.26, "resistivity_times_mean_free_path_along_best_axis_1e-16_ohm_m2": 15.9, "resistivity_times_mean_free_path_along_worst_axis_1e-16_ohm_m2": 21.9}, "ground_state": {"method": "r²SCAN", "program": "dft", "energy_above_hull_meV_per_atom": 78, "magnetic_order": "none"}, "notes_on_the_results": {"notes": ["The plasma frequency is 4.26 eV in the ab plane and 3.44 along c, with a root mean square of 4.01. On their own k-mesh, these sums have 0.42 states per eV and atom at the Fermi level.", "The resistivity times λ is 15.9 × 10⁻¹⁶ Ω m² in the ab plane and 21.9 along c, with a harmonic mean of 17.5."]}, "run_times": {"this_property": ["r²SCAN single point with band energies (10 atoms, 256 k-points, bands at 50 k-points): 26 s on 4 vCPUs (AMD EPYC).", "r²SCAN single point with band energies, 6 runs (10 atoms, 256 k-points): from 13 s (bands at 126 k-points) to 30 s (bands at 320 k-points) on 16 vCPUs (AMD EPYC), summing to 2.5 min.", "BoltzTraP2, band interpolation and Boltzmann transport, 4 runs (10 atoms, 7 bands): from 4 s (50 irreducible k-points) to 9 s (660 irreducible k-points) on 4 vCPUs (Intel Xeon), summing to 22 s.", "Together these used 43 vCPU-minutes."]}}